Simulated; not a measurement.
{"material": "amorphous Fe₆₁Co₂₇B₁₂", "nominal_atomic_percent": {"B": 12.0, "Co": 27.0, "Fe": 61.0}, "how_its_cells_were_made": "The learned potential PET-OMat-S 1.0 cooled 4 melts of about 100 atoms (starting temperature 2600 to 2900 K) at 72 to 79 K/ps, with its pressure corrected to DFT's, to 45% of their starting temperature, and then to 300 K in a few ps. VASP, in r²SCAN at one k-point, with collinear spin from a ferromagnetic start, then relaxed each glass's atoms and volume at 0 K. So fast a quench leaves more disorder than a real glass has, and the composition may really crystallise or unmix.", "cell": "Number 1 of 4. One cell's values scatter about the glass's.", "atoms_in_the_cell": {"B": 12, "Co": 26, "Fe": 60}, "structure": {"method": "A learned potential's quench, relaxed in r²SCAN by VASP.", "cubic_cell_side_angstrom": 10.216, "positions_angstrom": {"B": [[1.54, 8.71, 6.29], [9.44, 8.88, 3.58], [8.43, 9.6, 6.61], [1.76, 1.12, 8.47], [5.51, 4.89, 3.05], [7.6, 1.08, 6.63], [4.21, 0.81, 3.9], [6.56, 6.63, 7.86], [0.71, 5.62, 3.67], [1.18, 1.8, 0.16], [4.02, 8.23, 2.53], [0.5, 3.88, 7.48]], "Co": [[3.17, 7.32, 6.94], [3.74, 1.34, 7.98], [3.55, 4.26, 3.32], [7.44, 2.32, 9.2], [9.12, 1.27, 0.54], [6.56, 9.69, 5.84], [7.13, 3.71, 3.07], [6.71, 1.85, 1.47], [2.64, 4.81, 0.89], [8.79, 4.21, 8.63], [4.52, 9.3, 6.99], [6.83, 0.08, 0.01], [1.38, 6.63, 5.36], [5.24, 3.9, 1.28], [3.58, 5.7, 5.26], [6.06, 0.71, 7.96], [6.86, 5.88, 1.78], [7.25, 5.04, 6.73], [6.51, 0.71, 3.55], [0.96, 7.04, 7.62], [9.86, 8.49, 5.57], [6.78, 7.36, 10.09], [8.54, 0.46, 8.37], [1.6, 2.36, 6.8], [4.8, 7.33, 8.69], [2.28, 4.97, 7.35]], "Fe": [[3.67, 3.27, 6.29], [1.45, 4.26, 5.22], [2.75, 6.44, 9.33], [2.2, 3.18, 9.08], [5.53, 7.3, 5.98], [5.15, 6.84, 3.59], [2.84, 0.32, 5.78], [0.5, 7.64, 9.91], [9.71, 5.5, 6.57], [0.22, 3.58, 0.73], [7.86, 3.7, 0.76], [5.05, 1.94, 9.91], [2.65, 8.28, 0.91], [9.67, 8.65, 7.93], [0.92, 1.41, 2.2], [2.64, 2.12, 4.11], [0.25, 2.05, 4.76], [7.38, 8.35, 4.03], [4.73, 9.5, 9.54], [6.92, 8.74, 8.11], [2.35, 9.21, 8.31], [8.61, 8.85, 10.18], [3.08, 2.56, 1.44], [5.94, 3.1, 7.53], [1.13, 3.78, 2.89], [9.1, 4.96, 2.5], [0.41, 9.29, 1.64], [10.14, 2.27, 8.78], [4.24, 4.23, 9.32], [4.79, 0.35, 1.77], [8.56, 6.66, 8.45], [6.52, 5.04, 9.34], [2.76, 9.98, 2.82], [0.91, 10.05, 4.27], [8.74, 7.56, 2.01], [1.03, 7.85, 3.36], [8.69, 0.4, 4.78], [8.89, 5.82, 0.31], [4.82, 5.38, 7.33], [0.43, 0.34, 6.9], [0.61, 5.22, 9.15], [5.5, 4.28, 5.14], [3.09, 8.17, 4.76], [7.9, 7.43, 6.27], [4.99, 9.23, 4.14], [8.33, 10.11, 2.28], [0.5, 10.14, 9.62], [4.6, 6.53, 1.08], [5.09, 2.59, 3.37], [9.29, 6.73, 4.16], [5.14, 1.43, 5.69], [7.26, 2.53, 5.09], [9.01, 2.67, 6.73], [2.82, 0.55, 0.1], [6.19, 8.54, 1.83], [2.78, 6.37, 2.92], [9.25, 4.1, 4.67], [0.81, 6.17, 1.51], [8.97, 2.34, 2.81], [7.22, 5.7, 4.39]]}}, "density": {"method": "The volume that VASP's r²SCAN gave after the learned potential's quench.", "known_error": "Against 31 measured amorphous metals it was 3% high on average, and its root-mean-square error in a change was 9%.", "g_per_cm3": 7.81}}